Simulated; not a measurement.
{"series": "Core levels after a step on several surfaces: first Hf(NEtMe)₄ binds at X–H and loses NEtMe as HNEtMe; and in this step O₃ enters a C–H bond of the grafted group's NEtMe", "what_changes": "the surface", "about": "These values are gathered from the members' own records, and the series may have further members that aren't given here. A pair of members is compared in the methods that have both. The methods disagree on it if two put it in opposite orders, each by more than any stated margin, and it's otherwise too close to tell if one is within that margin. Signs are counted likewise. A percentage is null where the mean size is within the margin. Agreement between methods doesn't show that they're right.", "quantities": [{"quantity": "Hf 4f7/2 binding energy from the clean face's vacuum level, in eV", "methods_and_checks": ["Plane-wave PAW DFT in VASP 6.6.1, as the difference of total energies with and without a core hole, corrected on a surface for the hole's periodic images. Each functional takes the same structure, which r²SCAN+rVV10 in our DFT code relaxed, mostly from a learned potential's proposal. Each element's binding energies are tied to one measured line, so the functionals' agreement on their size shows little, and it's their changes between members that test them. The runs have a frozen core, and on our test molecules r²SCAN's 2p shifts of Al, Si, P and S were on average 6 to 7% larger than all-electron PySCF's, by up to 0.6 eV, and some metals' were off by as large a share or more. A small shift whose initial- and final-state parts nearly cancel can be off by a larger one. A member with unlike atoms of an element gives the sort that its note names. Unless the quantity names an element, that atom can be of another element from one member to the next, as the one that binds comes first. Outside metals each face has its own zero, its vacuum level, so a change of binding energy between faces includes that of their potentials, and spectra wouldn't show it as it stands. Members can differ in their site and coverage, and their own records have the known errors."], "members": [{"member": "hydroxylated monoclinic HfO₂(-111), with 2.3 terminal OH and 2.3 bridging OH per nm²", "note": "4f7/2 of Hf in C9H24HfN3O3, bonded to 3 N, and to 2 O of the surface; its own record has a doubt; its sort is unchecked against measurements", "r²SCAN": 20.83, "HSE06": 20.82, "PBEsol": 20.51}, {"member": "α-cristobalite SiO₂(101) with 4.9 single silanols per nm²", "note": "4f7/2 of Hf in C9H24HfN3O3, bonded to 3 N, and to 2 O of the surface; its sort is unchecked against measurements", "r²SCAN": 20.97, "HSE06": 20.98, "PBEsol": 20.65}], "agreement": {"margin": 0.1, "all methods": {"on_each_member's_sign": {"agree": 2, "disagree": 0}, "on_each_pair's_order": {"agree": 1, "disagree": 0}}, "HSE06 against r²SCAN": {"on_each_member's_sign": {"agree": 2, "disagree": 0}, "on_each_pair's_order": {"agree": 1, "disagree": 0}, "mean_difference": 0.0, "mean_absolute_difference_as_percent_of_the_mean_size": 0.0, "mean_absolute_difference_in_changes_between_members_as_percent_of_their_mean_size": 14.3}, "PBEsol against r²SCAN": {"on_each_member's_sign": {"agree": 2, "disagree": 0}, "on_each_pair's_order": {"agree": 1, "disagree": 0}, "mean_difference": -0.32, "mean_absolute_difference_as_percent_of_the_mean_size": 1.5, "mean_absolute_difference_in_changes_between_members_as_percent_of_their_mean_size": 0.0}}}, {"quantity": "O 1s binding energy from the clean face's vacuum level, in eV", "methods_and_checks": ["Plane-wave PAW DFT in VASP 6.6.1, as the difference of total energies with and without a core hole, corrected on a surface for the hole's periodic images. Each functional takes the same structure, which r²SCAN+rVV10 in our DFT code relaxed, mostly from a learned potential's proposal. Each element's binding energies are tied to one measured line, so the functionals' agreement on their size shows little, and it's their changes between members that test them. The runs have a frozen core, and on our test molecules r²SCAN's 2p shifts of Al, Si, P and S were on average 6 to 7% larger than all-electron PySCF's, by up to 0.6 eV, and some metals' were off by as large a share or more. A small shift whose initial- and final-state parts nearly cancel can be off by a larger one. A member with unlike atoms of an element gives the sort that its note names. Unless the quantity names an element, that atom can be of another element from one member to the next, as the one that binds comes first. Outside metals each face has its own zero, its vacuum level, so a change of binding energy between faces includes that of their potentials, and spectra wouldn't show it as it stands. Members can differ in their site and coverage, and their own records have the known errors."], "members": [{"member": "hydroxylated monoclinic HfO₂(-111), with 2.3 terminal OH and 2.3 bridging OH per nm²", "note": "1s of O in C9H24HfN3O3, bonded to O and C, and to Hf of the surface; its own record has a doubt; its sort is unchecked against measurements. Its energy was slow to settle, probably as electrons drifted into a level that the hole pulls down, so every functional's value may include some or all of that transfer.", "r²SCAN": 538.25, "HSE06": 538.61, "PBEsol": 538.28}, {"member": "α-cristobalite SiO₂(101) with 4.9 single silanols per nm²", "note": "1s of O in C9H24HfN3O3, bonded to O and C; its own record has a doubt; its sort is unchecked against measurements. Its energy was slow to settle, probably as electrons drifted into a level that the hole pulls down, so every functional's value may include some or all of that transfer.", "HSE06": 538.52, "PBEsol": 538.4}]}, {"quantity": "N 1s binding energy from the clean face's vacuum level, in eV", "methods_and_checks": ["Plane-wave PAW DFT in VASP 6.6.1, as the difference of total energies with and without a core hole, corrected on a surface for the hole's periodic images. Each functional takes the same structure, which r²SCAN+rVV10 in our DFT code relaxed, mostly from a learned potential's proposal. Each element's binding energies are tied to one measured line, so the functionals' agreement on their size shows little, and it's their changes between members that test them. The runs have a frozen core, and on our test molecules r²SCAN's 2p shifts of Al, Si, P and S were on average 6 to 7% larger than all-electron PySCF's, by up to 0.6 eV, and some metals' were off by as large a share or more. A small shift whose initial- and final-state parts nearly cancel can be off by a larger one. A member with unlike atoms of an element gives the sort that its note names. Unless the quantity names an element, that atom can be of another element from one member to the next, as the one that binds comes first. Outside metals each face has its own zero, its vacuum level, so a change of binding energy between faces includes that of their potentials, and spectra wouldn't show it as it stands. Members can differ in their site and coverage, and their own records have the known errors."], "members": [{"member": "hydroxylated monoclinic HfO₂(-111), with 2.3 terminal OH and 2.3 bridging OH per nm²", "note": "1s of N in C9H24HfN3O3, bonded to 2 C and Hf, and to Hf of the surface; its own record has a doubt; its sort is unchecked against measurements", "r²SCAN": 403.21, "HSE06": 403.3, "PBEsol": 403.36}, {"member": "α-cristobalite SiO₂(101) with 4.9 single silanols per nm²", "note": "1s of N in C9H24HfN3O3, bonded to 2 C and Hf; its sort is unchecked against measurements", "r²SCAN": 402.89, "HSE06": 402.93, "PBEsol": 403.07}], "agreement": {"margin": 0.1, "all methods": {"on_each_member's_sign": {"agree": 2, "disagree": 0}, "on_each_pair's_order": {"agree": 1, "disagree": 0}}, "HSE06 against r²SCAN": {"on_each_member's_sign": {"agree": 2, "disagree": 0}, "on_each_pair's_order": {"agree": 1, "disagree": 0}, "mean_difference": 0.065, "mean_absolute_difference_as_percent_of_the_mean_size": 0.0, "mean_absolute_difference_in_changes_between_members_as_percent_of_their_mean_size": 15.6}, "PBEsol against r²SCAN": {"on_each_member's_sign": {"agree": 2, "disagree": 0}, "on_each_pair's_order": {"agree": 1, "disagree": 0}, "mean_difference": 0.165, "mean_absolute_difference_as_percent_of_the_mean_size": 0.0, "mean_absolute_difference_in_changes_between_members_as_percent_of_their_mean_size": 9.4}}}, {"quantity": "C 1s binding energy from the clean face's vacuum level, in eV", "methods_and_checks": ["Plane-wave PAW DFT in VASP 6.6.1, as the difference of total energies with and without a core hole, corrected on a surface for the hole's periodic images. Each functional takes the same structure, which r²SCAN+rVV10 in our DFT code relaxed, mostly from a learned potential's proposal. Each element's binding energies are tied to one measured line, so the functionals' agreement on their size shows little, and it's their changes between members that test them. The runs have a frozen core, and on our test molecules r²SCAN's 2p shifts of Al, Si, P and S were on average 6 to 7% larger than all-electron PySCF's, by up to 0.6 eV, and some metals' were off by as large a share or more. A small shift whose initial- and final-state parts nearly cancel can be off by a larger one. A member with unlike atoms of an element gives the sort that its note names. Unless the quantity names an element, that atom can be of another element from one member to the next, as the one that binds comes first. Outside metals each face has its own zero, its vacuum level, so a change of binding energy between faces includes that of their potentials, and spectra wouldn't show it as it stands. Members can differ in their site and coverage, and their own records have the known errors."], "members": [{"member": "hydroxylated monoclinic HfO₂(-111), with 2.3 terminal OH and 2.3 bridging OH per nm²", "note": "1s of C in C9H24HfN3O3, bonded to 3 H and N; its own record has a doubt; its sort is unchecked against measurements", "r²SCAN": 290.8, "HSE06": 290.84, "PBEsol": 290.76}, {"member": "α-cristobalite SiO₂(101) with 4.9 single silanols per nm²", "note": "1s of C in C9H24HfN3O3, bonded to 3 H and N; its sort is unchecked against measurements", "r²SCAN": 290.8, "HSE06": 290.81, "PBEsol": 290.76}], "agreement": {"margin": 0.1, "all methods": {"on_each_member's_sign": {"agree": 2, "disagree": 0}, "on_each_pair's_order": {"agree": 0, "disagree": 0, "too_close_to_tell": 1}}, "HSE06 against r²SCAN": {"on_each_member's_sign": {"agree": 2, "disagree": 0}, "on_each_pair's_order": {"agree": 0, "disagree": 0, "too_close_to_tell": 1}, "mean_difference": 0.025, "mean_absolute_difference_as_percent_of_the_mean_size": 0.0, "mean_absolute_difference_in_changes_between_members_as_percent_of_their_mean_size": null}, "PBEsol against r²SCAN": {"on_each_member's_sign": {"agree": 2, "disagree": 0}, "on_each_pair's_order": {"agree": 0, "disagree": 0, "too_close_to_tell": 1}, "mean_difference": -0.04, "mean_absolute_difference_as_percent_of_the_mean_size": 0.0, "mean_absolute_difference_in_changes_between_members_as_percent_of_their_mean_size": null}}}, {"quantity": "shift from the substrate's own line, of a surface atom that the species has changed, in eV", "methods_and_checks": ["Plane-wave PAW DFT in VASP 6.6.1, as the difference of total energies with and without a core hole, corrected on a surface for the hole's periodic images. Each functional takes the same structure, which r²SCAN+rVV10 in our DFT code relaxed, mostly from a learned potential's proposal. Each element's binding energies are tied to one measured line, so the functionals' agreement on their size shows little, and it's their changes between members that test them. The runs have a frozen core, and on our test molecules r²SCAN's 2p shifts of Al, Si, P and S were on average 6 to 7% larger than all-electron PySCF's, by up to 0.6 eV, and some metals' were off by as large a share or more. A small shift whose initial- and final-state parts nearly cancel can be off by a larger one. A member with unlike atoms of an element gives the sort that its note names. Unless the quantity names an element, that atom can be of another element from one member to the next, as the one that binds comes first. Outside metals each face has its own zero, its vacuum level, so a change of binding energy between faces includes that of their potentials, and spectra wouldn't show it as it stands. Members can differ in their site and coverage, and their own records have the known errors."], "members": [{"member": "hydroxylated monoclinic HfO₂(-111), with 2.3 terminal OH and 2.3 bridging OH per nm²", "note": "4f7/2 of surface Hf bonded to 6 O, and to 2 O of the species; its own record has a doubt; its sort is unchecked against measurements", "r²SCAN": 0.28, "HSE06": 0.33, "PBEsol": 0.24}, {"member": "α-cristobalite SiO₂(101) with 4.9 single silanols per nm²", "note": "1s of surface O bonded to Si, and to Hf of the species; its sort is unchecked against measurements", "r²SCAN": -1.61, "HSE06": -1.61, "PBEsol": -1.55}], "agreement": {"margin": 0.1, "all methods": {"on_each_member's_sign": {"agree": 2, "disagree": 0}, "on_each_pair's_order": {"agree": 1, "disagree": 0}}, "HSE06 against r²SCAN": {"on_each_member's_sign": {"agree": 2, "disagree": 0}, "on_each_pair's_order": {"agree": 1, "disagree": 0}, "mean_difference": 0.025, "mean_absolute_difference_as_percent_of_the_mean_size": 2.6, "mean_absolute_difference_in_changes_between_members_as_percent_of_their_mean_size": 2.6}, "PBEsol against r²SCAN": {"on_each_member's_sign": {"agree": 2, "disagree": 0}, "on_each_pair's_order": {"agree": 1, "disagree": 0}, "mean_difference": 0.01, "mean_absolute_difference_as_percent_of_the_mean_size": 5.3, "mean_absolute_difference_in_changes_between_members_as_percent_of_their_mean_size": 5.3}}}]}